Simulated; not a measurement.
{"formula": "ScPt5Si", "space_group": "P4/mmm", "property": "phonon-limited electrical resistivity", "method": {"name": "Harmonic phonons and their coupling to the electrons by linear response in PBEsol, with spin–orbit coupling, and then the Boltzmann equation, whose result our own script scales to the converged plasma energy", "program": "dft", "known_error": "In our tests on 16 heavy metals it gave 0.6 to 1.3 times the measured resistivities, and typically 0.85 times."}, "notes": ["The mesh of phonons stands for a supercell 12 Å wide. The electrons' smearing of 0.4 eV, with which the phonons were calculated, can hide a weak charge-density wave. For the sums over the Fermi surface, the phonons and their coupling were interpolated onto a much denser mesh.", "The resistivity that is given without an axis is the inverse of the conductivity's mean over directions, the mean free path is a mean too, and the plasma energy a root mean square.", "In our tests on 19 superconductors, which were without spin–orbit coupling, λ in PBEsol missed the value inferred from experiment by a factor of 1.4 on average.", "It's in PBEsol since we don't run r²SCAN's linear response with spin–orbit coupling."], "caution": "Some of these results are doubtful; see the notes after them.", "values": {"resistivity_300K_microohm_cm": 14, "resistivity_by_axis_300K_microohm_cm": {"a": 12, "c": 22}, "resistivity_rise_300K_percent_per_K": 0.36, "resistivity_77K_microohm_cm": 2.5, "resistivity_of_8nm_wire_along_best_of_three_axes_300K_microohm_cm": 26, "current_weighted_mean_free_path_300K_nm": 15, "drude_lifetime_300K_fs": 22, "electronic_thermal_conductivity_by_wiedemann_franz_300K_W_per_m_K": 52, "plasma_energy_eV": 4.0, "plasma_energy_by_axis_eV": {"a": 4.3, "c": 3.2}, "root_mean_square_fermi_speed_1e6_m_per_s": 0.47, "states_of_both_spins_at_fermi_level_per_eV_per_atom": 0.42, "electron_phonon_coupling_lambda": 0.19, "transport_electron_phonon_coupling": 0.2, "phonon_energy_below_which_half_of_the_transport_coupling_lies_meV": 13, "phonon_energy_below_which_half_of_the_resistivity_at_77K_lies_meV": 12}, "structure": {"cell": {"a": 3.948, "c": 7.026}, "sites": [["Sc", "1a", 0, 0, 0], ["Pt", "1c", 0.5, 0.5, 0], ["Pt", "4i", 0, 0.5, 0.2919], ["Si", "1d", 0.5, 0.5, 0.5]], "relaxed_in": "r²SCAN", "starting_structure": "a calculated one from the Alexandria database"}, "ground_state": {"method": "r²SCAN", "program": "dft", "energy_above_hull_meV_per_atom": 0, "magnetic_order": "none"}, "notes_on_the_results": {"notes": ["The values aren't for the structure given, but for the one to which it relaxes again in PBEsol without spin–orbit coupling, where its volume is 1.5% smaller.", "The density of states is averaged over much less than 0.1 eV, and a mean over that range differs from it.", "In μΩ cm, the resistivity is 1207 times the transport coupling, λ_tr, over the square of the plasma energy in eV, times 0.96 for how fully 300 K excites the phonons, and times 0.96 for the rest: the current favours the states that scatter least, and the bands change within kT of the Fermi level. The rise with temperature and the value at 77 K are by Ziman's formula, which at 77 K lay 10 to 80% above the full Boltzmann equation in our tests.", "The wire is a square one along a, the best of three directions at right angles, whose walls scatter every electron diffusely. Wires in other directions may differ: in our two tests on cubic metals, they gave up to 7% more in NiAl, and about twice as much in ReO₃.", "The mean free path isn't scaled to the converged plasma energy, and its convergence with the mesh for the Fermi surface wasn't checked. With an eighth of the points on the mesh for the Fermi surface, the resistivity comes out 1% higher, and changes by up to 3% along single directions, and the wire's differs by under 1%. The full mesh's density of states is within 3% of the converged one. The phonons' own mesh wasn't refined. At q = (0.5, 0, 0), q = (0.5, 0, 0.5), q = (0.5, 0.5, 0) and q = (0.5, 0.5, 0.5) in the reciprocal axes of the cell that is given, where a distortion would double the primitive cell, the phonons are merely interpolated, so an instability there could be missed."]}, "run_times": {"this_property": ["PBEsol single point, 2 runs (7 atoms): 5 s (96 k-points) and 12 s (810 k-points) on 4 vCPUs (Intel Xeon).", "PBEsol relaxation (7 atoms, 384 k-points, 5 steps): 14 s on 4 vCPUs (Intel Xeon).", "PBEsol+SOC DFPT electron–phonon coupling with its ground state, Boltzmann resistivity and Eliashberg equations (7 atoms, 486 k-points, 18-point q-mesh, 9,216-point fine k- and q-mesh): 24 min on 60 vCPUs (Intel Xeon).", "Together these used 24 vCPU-hours."]}}